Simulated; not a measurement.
{"material": "amorphous Ti₀.₇Al₀.₃O₁.₃₅N₀.₃₄ on GaN", "family": "amorphous insulators on GaN and silicon carbide", "design": {"channel": "GaN", "host": "Ti", "guest": "Al", "share": 0.3, "nitrogen": 0.2}, "what": "one periodic stack of amorphous Ti₀.₇Al₀.₃O₁.₃₅N₀.₃₄ and GaN(0001), with two interfaces", "formula": "Al13Ga120Ti31H18N137O65", "method": "Quenched from the melt with the learned potential PET-MAD, and partly relaxed in r²SCAN with the channel's inner planes held. The barriers use this stack's line-up, HSE06 edges for the channel, and dielectric-dependent PBE0 edges for the vibrating glass. The channel is two mirrored halves, whose backs are capped with hydrogen and face each other across a gap.", "check_against_measurements": {"summary": "Barriers for holes were compared with 18 photoemission values from three groups, mostly of simple oxides on GaN. A change of insulator within one group's values was 0.63 eV off, against 1.03 eV for predicting no change, but among the metal oxides alone it was hardly better than predicting no change. Barriers for electrons failed the same check (1.6 eV off, no better than no change), and oxynitrides, the interface's own dipole and the other properties are unchecked.", "properties": {"barrier for holes": {"bar": "missed, with an error in a change of 0.63 eV, where 0.5 was allowed and predicting no change gives 1.03", "least_change_taken_as_resolved": "0.65 eV"}}, "failed": {"barrier for electrons": "an error in a change of 1.63 eV, against a bar of 0.50 and 1.60 for predicting no change"}}, "known_limit": "Against 12 measured cases on GaN and SiC, ten of this method's conduction edges were within about 0.8 eV, as often high as low. MgO's was about 3 eV too low, and that of an oxide of Al and Ti 1.5 eV too high. So a change in the barrier for electrons between insulators was no better than predicting none.", "caveats": ["By our own rule, a cell is partly crystallised if its cations' strongest Bragg peak is over half a perfect crystal's. Glassy ones have 0.15 to 0.4 of it, and some lie between.", "The hybrid's gaps of these glasses can miss those of real films by about 2 eV either way. Silica's is 9.9 eV against a measured 8.9 (Afanas'ev and Stesmans, 2000), and MgO's barriers on GaN are 2.3 eV for holes and 0.1 for electrons, against a measured 1.2 and 2.8 (Supardan and colleagues, 2019)."], "why_null": "On GaN, this method put the conduction edge about 3 eV too low for MgO, and 1.5 eV too high for an oxide of Al and Ti, so it gives no barrier for electrons for insulators like those.", "against_photoemission": "This very pair wasn't compared. In the check's TiO₂ on GaN, the insulator's conduction edge over the channel's valence edge is 0.53 eV above one group's measured value, and the barrier for holes is 0.34 eV above one group's measured value. Nitrogen moves the valence edge, and this design may miss by another amount.", "quench_ps": 14.4, "partly_crystallised": false, "strongest_bragg_peak_of_the_cations": 0.255, "barriers_ev": {"electrons": null, "holes": -0.174}, "r2scan_gap_at_one_k_point_ev": 1.817, "largest_force_left_ev_angstrom": 0.04, "structure_from_learned_potential": {"lattice_angstrom": [[9.567, 5.524, 0.0], [-9.567, 5.524, 0.0], [0.0, 0.0, 45.722]], "sites_fractional": [["Ga", 0.9927, 0.4969, 0.6113], ["Ga", 0.1646, 0.8295, 0.6146], ["Ga", 0.9982, 0.001, 0.6101], ["Ga", 0.1629, 0.3292, 0.6152], ["Ga", 0.3366, 0.6688, 0.6145], ["Ga", 0.3292, 0.1672, 0.6116], ["Ga", 0.5045, 0.5054, 0.6157], ["Ga", 0.6698, 0.8357, 0.6123], ["Ga", 0.5053, 0.0002, 0.6127], ["Ga", 0.6565, 0.3292, 0.6148], ["Ga", 0.8343, 0.6677, 0.6158], ["Ga", 0.8332, 0.1684, 0.6134], ["N", 0.1662, 0.6638, 0.6001], ["N", 0.3336, 0.9984, 0.601], ["N", 0.1645, 0.1689, 0.5981], ["N", 0.3314, 0.4982, 0.602], ["N", 0.5009, 0.8322, 0.5986], ["N", 0.4954, 0.336, 0.5993], ["N", 0.671, 0.6695, 0.5994], ["N", 0.8322, 0.0035, 0.5981], ["N", 0.6666, 0.1696, 0.5996], ["N", 0.8242, 0.4971, 0.5999], ["N", 0.0014, 0.8321, 0.5997], ["N", 0.0006, 0.3331, 0.5995], ["Ga", 0.1673, 0.6665, 0.557], ["Ga", 0.3333, 0.9994, 0.5572], ["Ga", 0.1666, 0.1678, 0.5561], ["Ga", 0.3333, 0.4995, 0.558], ["Ga", 0.5002, 0.8329, 0.5564], ["Ga", 0.5002, 0.3347, 0.5569], ["Ga", 0.6675, 0.6668, 0.5571], ["Ga", 0.8325, 0.0005, 0.5561], ["Ga", 0.667, 0.1677, 0.5569], ["Ga", 0.8311, 0.4997, 0.5571], ["Ga", 0.9999, 0.832, 0.5569], ["Ga", 0.0005, 0.3328, 0.5568], ["N", 0.0, 0.5, 0.5429], ["N", 0.1667, 0.8333, 0.5429], ["N", 0.0, 0.0, 0.5429], ["N", 0.1667, 0.3333, 0.5429], ["N", 0.3333, 0.6667, 0.5429], ["N", 0.3333, 0.1667, 0.5429], ["N", 0.5, 0.5, 0.5429], ["N", 0.6667, 0.8333, 0.5429], ["N", 0.5, 0.0, 0.5429], ["N", 0.6667, 0.3333, 0.5429], ["N", 0.8333, 0.6667, 0.5429], ["N", 0.8333, 0.1667, 0.5429], ["Ga", 0.0, 0.5, 0.5], ["Ga", 0.1667, 0.8333, 0.5], ["Ga", 0.0, 0.0, 0.5], ["Ga", 0.1667, 0.3333, 0.5], ["Ga", 0.3333, 0.6667, 0.5], ["Ga", 0.3333, 0.1667, 0.5], ["Ga", 0.5, 0.5, 0.5], ["Ga", 0.6667, 0.8333, 0.5], ["Ga", 0.5, 0.0, 0.5], ["Ga", 0.6667, 0.3333, 0.5], ["Ga", 0.8333, 0.6667, 0.5], ["Ga", 0.8333, 0.1667, 0.5], ["N", 0.1667, 0.6667, 0.486], ["N", 0.3333, 1.0, 0.486], ["N", 0.1667, 0.1667, 0.486], ["N", 0.3333, 0.5, 0.486], ["N", 0.5, 0.8333, 0.486], ["N", 0.5, 0.3333, 0.486], ["N", 0.6667, 0.6667, 0.486], ["N", 0.8333, 1.0, 0.486], ["N", 0.6667, 0.1667, 0.486], ["N", 0.8333, 0.5, 0.486], ["N", 0.0, 0.8333, 0.486], ["N", 1.0, 0.3333, 0.486], ["Ga", 0.1667, 0.6667, 0.4432], ["Ga", 0.3333, 1.0, 0.4432], ["Ga", 0.1667, 0.1667, 0.4432], ["Ga", 0.3333, 0.5, 0.4432], ["Ga", 0.5, 0.8333, 0.4432], ["Ga", 0.5, 0.3333, 0.4432], ["Ga", 0.6667, 0.6667, 0.4432], ["Ga", 0.8333, 1.0, 0.4432], ["Ga", 0.6667, 0.1667, 0.4432], ["Ga", 0.8333, 0.5, 0.4432], ["Ga", 0.0, 0.8333, 0.4432], ["Ga", 1.0, 0.3333, 0.4432], ["N", 0.0, 0.5, 0.4292], ["N", 0.1667, 0.8333, 0.4292], ["N", 0.0, 0.0, 0.4292], ["N", 0.1667, 0.3333, 0.4292], ["N", 0.3333, 0.6667, 0.4292], ["N", 0.3333, 0.1667, 0.4292], ["N", 0.5, 0.5, 0.4292], ["N", 0.6667, 0.8333, 0.4292], ["N", 0.5, 0.0, 0.4292], ["N", 0.6667, 0.3333, 0.4292], ["N", 0.8333, 0.6667, 0.4292], ["N", 0.8333, 0.1667, 0.4292], ["Ga", 0.0, 0.5, 0.3864], ["Ga", 0.1667, 0.8333, 0.3864], ["Ga", 0.0, 0.0, 0.3864], ["Ga", 0.1667, 0.3333, 0.3864], ["Ga", 0.3333, 0.6667, 0.3864], ["Ga", 0.3333, 0.1667, 0.3864], ["Ga", 0.5, 0.5, 0.3864], ["Ga", 0.6667, 0.8333, 0.3864], ["Ga", 0.5, 0.0, 0.3864], ["Ga", 0.6667, 0.3333, 0.3864], ["Ga", 0.8333, 0.6667, 0.3864], ["Ga", 0.8333, 0.1667, 0.3864], ["N", 0.1667, 0.6667, 0.3724], ["N", 0.3333, 1.0, 0.3724], ["N", 0.1667, 0.1667, 0.3724], ["N", 0.3333, 0.5, 0.3724], ["N", 0.5, 0.8333, 0.3724], ["N", 0.5, 0.3333, 0.3724], ["N", 0.6667, 0.6667, 0.3724], ["N", 0.8333, 1.0, 0.3724], ["N", 0.6667, 0.1667, 0.3724], ["N", 0.8333, 0.5, 0.3724], ["N", 0.0, 0.8333, 0.3724], ["N", 1.0, 0.3333, 0.3724], ["H", 0.3333, 1.0, 0.3501], ["H", 0.1667, 0.1667, 0.3501], ["H", 0.3333, 0.5, 0.3501], ["H", 0.5, 0.8333, 0.3501], ["H", 0.6667, 0.6667, 0.3501], ["H", 0.6667, 0.1667, 0.3501], ["H", 0.8333, 0.5, 0.3501], ["H", 0.0, 0.8333, 0.3501], ["H", 1.0, 0.3333, 0.3501], ["Ga", 0.9988, 0.4995, 0.0], ["Ga", 0.1638, 0.8282, 0.9975], ["Ga", 0.0008, 0.001, 0.0013], ["Ga", 0.165, 0.3338, 0.0011], ["Ga", 0.3306, 0.6647, 0.9976], ["Ga", 0.3332, 0.1626, 0.0035], ["Ga", 0.4974, 0.5013, 0.0008], ["Ga", 0.6669, 0.8341, 0.0029], ["Ga", 0.4968, 0.996, 0.999], ["Ga", 0.6602, 0.3301, 0.9985], ["Ga", 0.8325, 0.6649, 0.9982], ["Ga", 0.8315, 0.1676, 0.0011], ["N", 0.1653, 0.6647, 0.0137], ["N", 0.3295, 0.9931, 0.0143], ["N", 0.1659, 0.1667, 0.0148], ["N", 0.3314, 0.4999, 0.0144], ["N", 0.4979, 0.8302, 0.0137], ["N", 0.4977, 0.3349, 0.0144], ["N", 0.6682, 0.6654, 0.0139], ["N", 0.8342, 0.0014, 0.0151], ["N", 0.6624, 0.1649, 0.0132], ["N", 0.8287, 0.4977, 0.0125], ["N", 0.998, 0.8313, 0.0126], ["N", 0.9986, 0.3333, 0.0148], ["Ga", 0.167, 0.6666, 0.0562], ["Ga", 0.3326, 0.9977, 0.0568], ["Ga", 0.1665, 0.1671, 0.0575], ["Ga", 0.3332, 0.5007, 0.0568], ["Ga", 0.4987, 0.8326, 0.0566], ["Ga", 0.5005, 0.3342, 0.0571], ["Ga", 0.6675, 0.6662, 0.057], ["Ga", 0.8339, 0.0007, 0.0575], ["Ga", 0.6656, 0.1663, 0.0564], ["Ga", 0.8327, 0.4996, 0.0561], ["Ga", 0.0002, 0.8326, 0.0562], ["Ga", 0.0001, 0.3338, 0.0572], ["N", 0.0, 0.5, 0.0708], ["N", 0.1667, 0.8333, 0.0708], ["N", 0.0, 0.0, 0.0708], ["N", 0.1667, 0.3333, 0.0708], ["N", 0.3333, 0.6667, 0.0708], ["N", 0.3333, 0.1667, 0.0708], ["N", 0.5, 0.5, 0.0708], ["N", 0.6667, 0.8333, 0.0708], ["N", 0.5, 0.0, 0.0708], ["N", 0.6667, 0.3333, 0.0708], ["N", 0.8333, 0.6667, 0.0708], ["N", 0.8333, 0.1667, 0.0708], ["Ga", 0.0, 0.5, 0.1136], ["Ga", 0.1667, 0.8333, 0.1136], ["Ga", 0.0, 0.0, 0.1136], ["Ga", 0.1667, 0.3333, 0.1136], ["Ga", 0.3333, 0.6667, 0.1136], ["Ga", 0.3333, 0.1667, 0.1136], ["Ga", 0.5, 0.5, 0.1136], ["Ga", 0.6667, 0.8333, 0.1136], ["Ga", 0.5, 0.0, 0.1136], ["Ga", 0.6667, 0.3333, 0.1136], ["Ga", 0.8333, 0.6667, 0.1136], ["Ga", 0.8333, 0.1667, 0.1136], ["N", 0.1667, 0.6667, 0.1276], ["N", 0.3333, 1.0, 0.1276], ["N", 0.1667, 0.1667, 0.1276], ["N", 0.3333, 0.5, 0.1276], ["N", 0.5, 0.8333, 0.1276], ["N", 0.5, 0.3333, 0.1276], ["N", 0.6667, 0.6667, 0.1276], ["N", 0.8333, 1.0, 0.1276], ["N", 0.6667, 0.1667, 0.1276], ["N", 0.8333, 0.5, 0.1276], ["N", 0.0, 0.8333, 0.1276], ["N", 1.0, 0.3333, 0.1276], ["Ga", 0.1667, 0.6667, 0.1704], ["Ga", 0.3333, 1.0, 0.1704], ["Ga", 0.1667, 0.1667, 0.1704], ["Ga", 0.3333, 0.5, 0.1704], ["Ga", 0.5, 0.8333, 0.1704], ["Ga", 0.5, 0.3333, 0.1704], ["Ga", 0.6667, 0.6667, 0.1704], ["Ga", 0.8333, 1.0, 0.1704], ["Ga", 0.6667, 0.1667, 0.1704], ["Ga", 0.8333, 0.5, 0.1704], ["Ga", 0.0, 0.8333, 0.1704], ["Ga", 1.0, 0.3333, 0.1704], ["N", 0.0, 0.5, 0.1844], ["N", 0.1667, 0.8333, 0.1844], ["N", 0.0, 0.0, 0.1844], ["N", 0.1667, 0.3333, 0.1844], ["N", 0.3333, 0.6667, 0.1844], ["N", 0.3333, 0.1667, 0.1844], ["N", 0.5, 0.5, 0.1844], ["N", 0.6667, 0.8333, 0.1844], ["N", 0.5, 0.0, 0.1844], ["N", 0.6667, 0.3333, 0.1844], ["N", 0.8333, 0.6667, 0.1844], ["N", 0.8333, 0.1667, 0.1844], ["Ga", 0.0, 0.5, 0.2272], ["Ga", 0.1667, 0.8333, 0.2272], ["Ga", 0.0, 0.0, 0.2272], ["Ga", 0.1667, 0.3333, 0.2272], ["Ga", 0.3333, 0.6667, 0.2272], ["Ga", 0.3333, 0.1667, 0.2272], ["Ga", 0.5, 0.5, 0.2272], ["Ga", 0.6667, 0.8333, 0.2272], ["Ga", 0.5, 0.0, 0.2272], ["Ga", 0.6667, 0.3333, 0.2272], ["Ga", 0.8333, 0.6667, 0.2272], ["Ga", 0.8333, 0.1667, 0.2272], ["N", 0.1667, 0.6667, 0.2412], ["N", 0.3333, 1.0, 0.2412], ["N", 0.1667, 0.1667, 0.2412], ["N", 0.3333, 0.5, 0.2412], ["N", 0.5, 0.8333, 0.2412], ["N", 0.5, 0.3333, 0.2412], ["N", 0.6667, 0.6667, 0.2412], ["N", 0.8333, 1.0, 0.2412], ["N", 0.6667, 0.1667, 0.2412], ["N", 0.8333, 0.5, 0.2412], ["N", 0.0, 0.8333, 0.2412], ["N", 1.0, 0.3333, 0.2412], ["H", 0.3333, 1.0, 0.2635], ["H", 0.1667, 0.1667, 0.2635], ["H", 0.3333, 0.5, 0.2635], ["H", 0.5, 0.8333, 0.2635], ["H", 0.6667, 0.6667, 0.2635], ["H", 0.6667, 0.1667, 0.2635], ["H", 0.8333, 0.5, 0.2635], ["H", 0.0, 0.8333, 0.2635], ["H", 1.0, 0.3333, 0.2635], ["N", 0.1361, 0.0046, 0.8512], ["Ti", 0.8446, 0.0095, 0.9446], ["Ti", 0.6031, 0.4698, 0.7845], ["O", 0.5471, 0.3902, 0.7041], ["Al", 0.5069, 0.0819, 0.8852], ["O", 0.2312, 0.599, 0.8547], ["O", 0.8192, 0.4827, 0.7005], ["O", 0.2762, 0.2449, 0.7006], ["O", 0.2523, 0.9732, 0.7438], ["N", 0.8632, 0.6788, 0.6576], ["N", 0.9739, 0.5501, 0.9016], ["O", 0.8109, 0.9945, 0.9057], ["O", 0.5057, 0.5477, 0.9603], ["Al", 0.5327, 0.9788, 0.8358], ["Al", 0.6887, 0.6422, 0.8463], ["Ti", 0.835, 0.1561, 0.8765], ["Ti", 0.9812, 0.6196, 0.6794], ["O", 0.8609, 0.8405, 0.7482], ["Ti", 0.1711, 0.5829, 0.8909], ["Ti", 0.3192, 0.1457, 0.768], ["N", 0.6956, 0.6313, 0.8067], ["Ti", 0.9897, 0.6926, 0.9311], ["O", 0.11, 0.0775, 0.7586], ["O", 0.8183, 0.6635, 0.9548], ["O", 0.6059, 0.3259, 0.8015], ["O", 0.1134, 0.5443, 0.6917], ["O", 0.3828, 0.0779, 0.7959], ["Ti", 0.3198, 0.8713, 0.9361], ["O", 0.3338, 0.5132, 0.8088], ["O", 0.4153, 0.3768, 0.7625], ["Al", 0.3862, 0.644, 0.835], ["Al", 0.3353, 0.5051, 0.9428], ["Al", 0.4743, 0.8114, 0.7775], ["O", 0.5253, 0.9828, 0.6529], ["O", 0.8284, 0.9996, 0.6964], ["O", 0.4717, 0.9687, 0.9593], ["N", 0.1708, 0.3387, 0.9583], ["N", 0.7303, 0.5063, 0.7537], ["N", 0.491, 0.1937, 0.7441], ["Ti", 0.6664, 0.8363, 0.8815], ["Ti", 0.5238, 0.6907, 0.6784], ["Al", 0.14, 0.138, 0.674], ["N", 0.3797, 0.327, 0.9238], ["O", 0.1425, 0.1312, 0.9055], ["O", 0.0195, 0.7665, 0.7679], ["Ti", 0.054, 0.9079, 0.7382], ["Ti", 0.2144, 0.5778, 0.7329], ["Al", 0.8135, 0.1843, 0.7329], ["O", 0.0475, 0.9766, 0.6993], ["O", 0.9526, 0.4691, 0.6508], ["O", 0.7084, 0.8429, 0.9624], ["O", 0.6483, 0.0895, 0.8094], ["O", 0.1251, 0.2962, 0.6572], ["N", 0.3663, 0.2887, 0.86], ["O", 0.5827, 0.2921, 0.6531], ["O", 0.9002, 0.9476, 0.8033], ["Ti", 0.6899, 0.0296, 0.6767], ["Ti", 0.2805, 0.3166, 0.8891], ["O", 0.3267, 0.6494, 0.9577], ["O", 0.5413, 0.6758, 0.855], ["Ti", 0.6732, 0.3565, 0.7297], ["O", 0.2916, 0.1673, 0.6513], ["O", 0.3144, 0.8069, 0.7099], ["O", 0.5117, 0.9731, 0.7603], ["O", 0.8166, 0.3035, 0.8613], ["Ti", 0.9922, 0.3329, 0.9433], ["O", 0.6333, 0.7156, 0.9104], ["Ti", 0.9386, 0.6151, 0.7464], ["Ti", 0.5924, 0.1674, 0.7831], ["Ti", 0.2363, 0.3649, 0.786], ["Al", 0.1687, 0.9885, 0.8911], ["O", 0.9992, 0.011, 0.6499], ["N", 0.5473, 0.5522, 0.6558], ["O", 0.6075, 0.3102, 0.9597], ["N", 0.6174, 0.7858, 0.7657], ["O", 0.8281, 0.1795, 0.654], ["O", 0.3936, 0.57, 0.7062], ["Ti", 0.012, 0.3631, 0.6752], ["Ti", 0.3434, 0.8507, 0.6732], ["O", 0.9277, 0.1115, 0.8524], ["Ti", 0.686, 0.5594, 0.6808], ["O", 0.7309, 0.53, 0.866], ["O", 0.2873, 0.7526, 0.9042], ["O", 0.9634, 0.2784, 0.9054], ["O", 0.3774, 0.7072, 0.6548], ["Ti", 0.7078, 0.8625, 0.7316], ["N", 0.6166, 0.9902, 0.8728], ["N", 0.1485, 0.797, 0.9562], ["O", 0.6955, 0.858, 0.6525], ["O", 0.0131, 0.0288, 0.9595], ["O", 0.451, 0.8127, 0.8171], ["O", 0.751, 0.2696, 0.7559], ["O", 0.1724, 0.7958, 0.6553], ["O", 0.0408, 0.5335, 0.7481], ["Ti", 0.2, 0.1884, 0.9442], ["O", 0.4364, 0.0584, 0.8496], ["O", 0.6688, 0.1272, 0.7073], ["O", 0.9511, 0.2812, 0.7086], ["N", 0.3501, 0.0314, 0.9099], ["O", 0.5696, 0.856, 0.7021], ["O", 0.8045, 0.8256, 0.858], ["O", 0.3955, 0.049, 0.6889], ["Al", 0.7704, 0.7904, 0.7845], ["O", 0.2684, 0.2184, 0.8023], ["Ti", 0.4389, 0.2273, 0.6789], ["Ti", 0.4215, 0.0061, 0.7299], ["Al", 0.9588, 0.9735, 0.8414], ["Ti", 0.477, 0.229, 0.932], ["O", 0.2651, 0.4844, 0.9056], ["Al", 0.969, 0.0887, 0.777], ["Ti", 0.7915, 0.4247, 0.8835], ["O", 0.9798, 0.4773, 0.9597], ["O", 0.0522, 0.2558, 0.7919], ["O", 0.0143, 0.7334, 0.7129], ["O", 0.6143, 0.2563, 0.9006], ["O", 0.8321, 0.0592, 0.7522], ["O", 0.3191, 0.6911, 0.7607], ["Al", 0.6667, 0.6788, 0.9455], ["Ti", 0.311, 0.1343, 0.8352], ["N", 0.848, 0.1656, 0.9596], ["Ti", 0.3514, 0.4046, 0.7247], ["Ti", 0.8668, 0.875, 0.6777], ["O", 0.0321, 0.8321, 0.9065], ["N", 0.7027, 0.7163, 0.6997], ["O", 0.3161, 0.1396, 0.963], ["N", 0.2128, 0.4104, 0.7445]]}, "structure_after_r2scan": {"lattice_angstrom": [[9.567, 5.524, 0.0], [-9.567, 5.524, 0.0], [0.0, 0.0, 45.722]], "sites_fractional": [["Ga", 0.9948, 0.4978, 0.6115], ["Ga", 0.1666, 0.8305, 0.6147], ["Ga", 0.0003, 0.0018, 0.6105], ["Ga", 0.1653, 0.3302, 0.6152], ["Ga", 0.3388, 0.67, 0.6147], ["Ga", 0.3314, 0.1681, 0.6116], ["Ga", 0.5066, 0.5064, 0.6161], ["Ga", 0.6714, 0.8365, 0.6128], ["Ga", 0.5077, 0.0011, 0.613], ["Ga", 0.6593, 0.3312, 0.6149], ["Ga", 0.8374, 0.6695, 0.6159], ["Ga", 0.835, 0.1694, 0.6136], ["N", 0.1682, 0.6648, 0.6002], ["N", 0.3358, 0.9992, 0.6011], ["N", 0.1665, 0.1695, 0.5982], ["N", 0.3337, 0.4995, 0.6021], ["N", 0.5028, 0.8332, 0.5987], ["N", 0.4975, 0.3368, 0.5994], ["N", 0.673, 0.6706, 0.5996], ["N", 0.8343, 0.0043, 0.5984], ["N", 0.6685, 0.1707, 0.5997], ["N", 0.827, 0.4985, 0.6], ["N", 0.004, 0.8339, 0.5997], ["N", 0.0026, 0.334, 0.5996], ["Ga", 0.1676, 0.6667, 0.5572], ["Ga", 0.3335, 0.9994, 0.5574], ["Ga", 0.1667, 0.1679, 0.5562], ["Ga", 0.3336, 0.4997, 0.5582], ["Ga", 0.5005, 0.833, 0.5566], ["Ga", 0.5004, 0.3349, 0.5571], ["Ga", 0.6678, 0.667, 0.5573], ["Ga", 0.8327, 0.0005, 0.5564], ["Ga", 0.6671, 0.1678, 0.557], ["Ga", 0.8313, 0.4999, 0.5573], ["Ga", 0.0001, 0.8323, 0.557], ["Ga", 0.0007, 0.3329, 0.5569], ["N", 0.0, 0.5, 0.5429], ["N", 0.1667, 0.8333, 0.5429], ["N", 0.0, 0.0, 0.5429], ["N", 0.1667, 0.3333, 0.5429], ["N", 0.3333, 0.6667, 0.5429], ["N", 0.3333, 0.1667, 0.5429], ["N", 0.5, 0.5, 0.5429], ["N", 0.6667, 0.8333, 0.5429], ["N", 0.5, 0.0, 0.5429], ["N", 0.6667, 0.3333, 0.5429], ["N", 0.8333, 0.6667, 0.5429], ["N", 0.8333, 0.1667, 0.5429], ["Ga", 0.0, 0.5, 0.5], ["Ga", 0.1667, 0.8333, 0.5], ["Ga", 0.0, 0.0, 0.5], ["Ga", 0.1667, 0.3333, 0.5], ["Ga", 0.3333, 0.6667, 0.5], ["Ga", 0.3333, 0.1667, 0.5], ["Ga", 0.5, 0.5, 0.5], ["Ga", 0.6667, 0.8333, 0.5], ["Ga", 0.5, 0.0, 0.5], ["Ga", 0.6667, 0.3333, 0.5], ["Ga", 0.8333, 0.6667, 0.5], ["Ga", 0.8333, 0.1667, 0.5], ["N", 0.1667, 0.6667, 0.486], ["N", 0.3333, 1.0, 0.486], ["N", 0.1667, 0.1667, 0.486], ["N", 0.3333, 0.5, 0.486], ["N", 0.5, 0.8333, 0.486], ["N", 0.5, 0.3333, 0.486], ["N", 0.6667, 0.6667, 0.486], ["N", 0.8333, 1.0, 0.486], ["N", 0.6667, 0.1667, 0.486], ["N", 0.8333, 0.5, 0.486], ["N", 0.0, 0.8333, 0.486], ["N", 1.0, 0.3333, 0.486], ["Ga", 0.1667, 0.6667, 0.4432], ["Ga", 0.3333, 1.0, 0.4432], ["Ga", 0.1667, 0.1667, 0.4432], ["Ga", 0.3333, 0.5, 0.4432], ["Ga", 0.5, 0.8333, 0.4432], ["Ga", 0.5, 0.3333, 0.4432], ["Ga", 0.6667, 0.6667, 0.4432], ["Ga", 0.8333, 1.0, 0.4432], ["Ga", 0.6667, 0.1667, 0.4432], ["Ga", 0.8333, 0.5, 0.4432], ["Ga", 0.0, 0.8333, 0.4432], ["Ga", 1.0, 0.3333, 0.4432], ["N", 0.0, 0.5, 0.4292], ["N", 0.1667, 0.8333, 0.4292], ["N", 0.0, 0.0, 0.4292], ["N", 0.1667, 0.3333, 0.4292], ["N", 0.3333, 0.6667, 0.4292], ["N", 0.3333, 0.1667, 0.4292], ["N", 0.5, 0.5, 0.4292], ["N", 0.6667, 0.8333, 0.4292], ["N", 0.5, 0.0, 0.4292], ["N", 0.6667, 0.3333, 0.4292], ["N", 0.8333, 0.6667, 0.4292], ["N", 0.8333, 0.1667, 0.4292], ["Ga", 0.0, 0.5, 0.3864], ["Ga", 0.1667, 0.8333, 0.3864], ["Ga", 0.0, 0.0, 0.3864], ["Ga", 0.1667, 0.3333, 0.3864], ["Ga", 0.3333, 0.6667, 0.3864], ["Ga", 0.3333, 0.1667, 0.3864], ["Ga", 0.5, 0.5, 0.3864], ["Ga", 0.6667, 0.8333, 0.3864], ["Ga", 0.5, 0.0, 0.3864], ["Ga", 0.6667, 0.3333, 0.3864], ["Ga", 0.8333, 0.6667, 0.3864], ["Ga", 0.8333, 0.1667, 0.3864], ["N", 0.1667, 0.6667, 0.3724], ["N", 0.3333, 1.0, 0.3724], ["N", 0.1667, 0.1667, 0.3724], ["N", 0.3333, 0.5, 0.3724], ["N", 0.5, 0.8333, 0.3724], ["N", 0.5, 0.3333, 0.3724], ["N", 0.6667, 0.6667, 0.3724], ["N", 0.8333, 1.0, 0.3724], ["N", 0.6667, 0.1667, 0.3724], ["N", 0.8333, 0.5, 0.3724], ["N", 0.0, 0.8333, 0.3724], ["N", 1.0, 0.3333, 0.3724], ["H", 0.3333, 1.0, 0.3501], ["H", 0.1667, 0.1667, 0.3501], ["H", 0.3333, 0.5, 0.3501], ["H", 0.5, 0.8333, 0.3501], ["H", 0.6667, 0.6667, 0.3501], ["H", 0.6667, 0.1667, 0.3501], ["H", 0.8333, 0.5, 0.3501], ["H", 0.0, 0.8333, 0.3501], ["H", 1.0, 0.3333, 0.3501], ["Ga", 0.9999, 0.4996, 0.0002], ["Ga", 0.1648, 0.8285, 0.9973], ["Ga", 0.002, 0.0015, 0.0008], ["Ga", 0.1662, 0.3342, 0.0009], ["Ga", 0.3317, 0.6644, 0.9978], ["Ga", 0.3342, 0.1632, 0.0031], ["Ga", 0.4988, 0.5021, 0.0007], ["Ga", 0.6682, 0.8346, 0.0028], ["Ga", 0.4971, 0.996, 0.9991], ["Ga", 0.6608, 0.3305, 0.9984], ["Ga", 0.8335, 0.6652, 0.9978], ["Ga", 0.8327, 0.1677, 0.0009], ["N", 0.1665, 0.6653, 0.0137], ["N", 0.3303, 0.9938, 0.0143], ["N", 0.1669, 0.1667, 0.0148], ["N", 0.3329, 0.5, 0.0145], ["N", 0.4993, 0.8308, 0.0137], ["N", 0.4983, 0.3353, 0.0144], ["N", 0.6696, 0.6661, 0.0139], ["N", 0.8356, 0.0017, 0.015], ["N", 0.6634, 0.1652, 0.0132], ["N", 0.8296, 0.4983, 0.0125], ["N", 0.9988, 0.8316, 0.0124], ["N", 0.9996, 0.3334, 0.0149], ["Ga", 0.1672, 0.6668, 0.0561], ["Ga", 0.3326, 0.9979, 0.0567], ["Ga", 0.1665, 0.1671, 0.0572], ["Ga", 0.3332, 0.5006, 0.0567], ["Ga", 0.4989, 0.8327, 0.0565], ["Ga", 0.5003, 0.3342, 0.0569], ["Ga", 0.6676, 0.6662, 0.0568], ["Ga", 0.8342, 0.0008, 0.0573], ["Ga", 0.6658, 0.1664, 0.0562], ["Ga", 0.8327, 0.4998, 0.0559], ["Ga", 0.0001, 0.8326, 0.056], ["Ga", 0.0002, 0.3337, 0.0571], ["N", 0.0, 0.5, 0.0708], ["N", 0.1667, 0.8333, 0.0708], ["N", 0.0, 0.0, 0.0708], ["N", 0.1667, 0.3333, 0.0708], ["N", 0.3333, 0.6667, 0.0708], ["N", 0.3333, 0.1667, 0.0708], ["N", 0.5, 0.5, 0.0708], ["N", 0.6667, 0.8333, 0.0708], ["N", 0.5, 0.0, 0.0708], ["N", 0.6667, 0.3333, 0.0708], ["N", 0.8333, 0.6667, 0.0708], ["N", 0.8333, 0.1667, 0.0708], ["Ga", 0.0, 0.5, 0.1136], ["Ga", 0.1667, 0.8333, 0.1136], ["Ga", 0.0, 0.0, 0.1136], ["Ga", 0.1667, 0.3333, 0.1136], ["Ga", 0.3333, 0.6667, 0.1136], ["Ga", 0.3333, 0.1667, 0.1136], ["Ga", 0.5, 0.5, 0.1136], ["Ga", 0.6667, 0.8333, 0.1136], ["Ga", 0.5, 0.0, 0.1136], ["Ga", 0.6667, 0.3333, 0.1136], ["Ga", 0.8333, 0.6667, 0.1136], ["Ga", 0.8333, 0.1667, 0.1136], ["N", 0.1667, 0.6667, 0.1276], ["N", 0.3333, 1.0, 0.1276], ["N", 0.1667, 0.1667, 0.1276], ["N", 0.3333, 0.5, 0.1276], ["N", 0.5, 0.8333, 0.1276], ["N", 0.5, 0.3333, 0.1276], ["N", 0.6667, 0.6667, 0.1276], ["N", 0.8333, 1.0, 0.1276], ["N", 0.6667, 0.1667, 0.1276], ["N", 0.8333, 0.5, 0.1276], ["N", 0.0, 0.8333, 0.1276], ["N", 1.0, 0.3333, 0.1276], ["Ga", 0.1667, 0.6667, 0.1704], ["Ga", 0.3333, 1.0, 0.1704], ["Ga", 0.1667, 0.1667, 0.1704], ["Ga", 0.3333, 0.5, 0.1704], ["Ga", 0.5, 0.8333, 0.1704], ["Ga", 0.5, 0.3333, 0.1704], ["Ga", 0.6667, 0.6667, 0.1704], ["Ga", 0.8333, 1.0, 0.1704], ["Ga", 0.6667, 0.1667, 0.1704], ["Ga", 0.8333, 0.5, 0.1704], ["Ga", 0.0, 0.8333, 0.1704], ["Ga", 1.0, 0.3333, 0.1704], ["N", 0.0, 0.5, 0.1844], ["N", 0.1667, 0.8333, 0.1844], ["N", 0.0, 0.0, 0.1844], ["N", 0.1667, 0.3333, 0.1844], ["N", 0.3333, 0.6667, 0.1844], ["N", 0.3333, 0.1667, 0.1844], ["N", 0.5, 0.5, 0.1844], ["N", 0.6667, 0.8333, 0.1844], ["N", 0.5, 0.0, 0.1844], ["N", 0.6667, 0.3333, 0.1844], ["N", 0.8333, 0.6667, 0.1844], ["N", 0.8333, 0.1667, 0.1844], ["Ga", 0.0, 0.5, 0.2272], ["Ga", 0.1667, 0.8333, 0.2272], ["Ga", 0.0, 0.0, 0.2272], ["Ga", 0.1667, 0.3333, 0.2272], ["Ga", 0.3333, 0.6667, 0.2272], ["Ga", 0.3333, 0.1667, 0.2272], ["Ga", 0.5, 0.5, 0.2272], ["Ga", 0.6667, 0.8333, 0.2272], ["Ga", 0.5, 0.0, 0.2272], ["Ga", 0.6667, 0.3333, 0.2272], ["Ga", 0.8333, 0.6667, 0.2272], ["Ga", 0.8333, 0.1667, 0.2272], ["N", 0.1667, 0.6667, 0.2412], ["N", 0.3333, 1.0, 0.2412], ["N", 0.1667, 0.1667, 0.2412], ["N", 0.3333, 0.5, 0.2412], ["N", 0.5, 0.8333, 0.2412], ["N", 0.5, 0.3333, 0.2412], ["N", 0.6667, 0.6667, 0.2412], ["N", 0.8333, 1.0, 0.2412], ["N", 0.6667, 0.1667, 0.2412], ["N", 0.8333, 0.5, 0.2412], ["N", 0.0, 0.8333, 0.2412], ["N", 1.0, 0.3333, 0.2412], ["H", 0.3333, 1.0, 0.2635], ["H", 0.1667, 0.1667, 0.2635], ["H", 0.3333, 0.5, 0.2635], ["H", 0.5, 0.8333, 0.2635], ["H", 0.6667, 0.6667, 0.2635], ["H", 0.6667, 0.1667, 0.2635], ["H", 0.8333, 0.5, 0.2635], ["H", 0.0, 0.8333, 0.2635], ["H", 1.0, 0.3333, 0.2635], ["N", 0.1409, 0.0078, 0.8507], ["Ti", 0.8455, 0.0088, 0.9439], ["Ti", 0.615, 0.4765, 0.7847], ["O", 0.5575, 0.3977, 0.7047], ["Al", 0.5102, 0.0847, 0.885], ["O", 0.2404, 0.6061, 0.8546], ["O", 0.8314, 0.4907, 0.7011], ["O", 0.2864, 0.2524, 0.7002], ["O", 0.2691, 0.9844, 0.7433], ["N", 0.8711, 0.6841, 0.6577], ["N", 0.9746, 0.5519, 0.902], ["O", 0.8156, 0.9997, 0.9051], ["O", 0.5075, 0.5487, 0.9604], ["Al", 0.5378, 0.9825, 0.8352], ["Al", 0.6955, 0.6487, 0.8463], ["Ti", 0.8393, 0.1595, 0.8761], ["Ti", 0.9917, 0.6263, 0.6791], ["O", 0.8741, 0.8469, 0.7484], ["Ti", 0.1751, 0.5855, 0.8904], ["Ti", 0.3325, 0.1519, 0.7679], ["N", 0.7071, 0.6376, 0.807], ["Ti", 0.9914, 0.6961, 0.9301], ["O", 0.1223, 0.0836, 0.7589], ["O", 0.8193, 0.6648, 0.9547], ["O", 0.6187, 0.3334, 0.8018], ["O", 0.1222, 0.5486, 0.6915], ["O", 0.3955, 0.0838, 0.7959], ["Ti", 0.3206, 0.8755, 0.936], ["O", 0.3442, 0.5158, 0.8092], ["O", 0.4255, 0.3826, 0.7629], ["Al", 0.3937, 0.6499, 0.8343], ["Al", 0.3361, 0.5045, 0.9425], ["Al", 0.4842, 0.8173, 0.7767], ["O", 0.5302, 0.985, 0.6531], ["O", 0.8372, 0.0014, 0.6963], ["O", 0.4712, 0.9695, 0.9595], ["N", 0.1712, 0.3382, 0.9585], ["N", 0.7438, 0.5151, 0.7542], ["N", 0.5043, 0.2031, 0.7443], ["Ti", 0.6694, 0.8407, 0.8811], ["Ti", 0.5285, 0.6943, 0.6781], ["Al", 0.1486, 0.1444, 0.6738], ["N", 0.3815, 0.331, 0.924], ["O", 0.1449, 0.1344, 0.9048], ["O", 0.0381, 0.775, 0.7675], ["Ti", 0.0706, 0.9133, 0.7391], ["Ti", 0.2273, 0.5814, 0.7323], ["Al", 0.8187, 0.1856, 0.7327], ["O", 0.0592, 0.984, 0.6994], ["O", 0.9581, 0.4725, 0.6511], ["O", 0.7108, 0.8444, 0.9625], ["O", 0.6586, 0.0968, 0.8102], ["O", 0.131, 0.2991, 0.6572], ["N", 0.3738, 0.2864, 0.8607], ["O", 0.5947, 0.3037, 0.6536], ["O", 0.9091, 0.9536, 0.8032], ["Ti", 0.6977, 0.0276, 0.6765], ["Ti", 0.2854, 0.3178, 0.8884], ["O", 0.3272, 0.6463, 0.9584], ["O", 0.5472, 0.6808, 0.8549], ["Ti", 0.686, 0.3671, 0.7298], ["O", 0.2986, 0.1713, 0.6513], ["O", 0.3281, 0.8167, 0.7096], ["O", 0.5218, 0.9802, 0.7608], ["O", 0.8195, 0.3074, 0.8616], ["Ti", 0.9939, 0.3339, 0.9431], ["O", 0.6362, 0.7203, 0.9105], ["Ti", 0.952, 0.6214, 0.7458], ["Ti", 0.6056, 0.1751, 0.7832], ["Ti", 0.2463, 0.3681, 0.7861], ["Al", 0.1729, 0.9928, 0.8904], ["O", 0.0058, 0.0137, 0.6502], ["N", 0.5483, 0.5521, 0.6562], ["O", 0.6076, 0.3116, 0.96], ["N", 0.6286, 0.7914, 0.7658], ["O", 0.8322, 0.1785, 0.6541], ["O", 0.3978, 0.5758, 0.7069], ["Ti", 0.019, 0.3679, 0.6753], ["Ti", 0.3494, 0.8563, 0.6728], ["O", 0.9363, 0.1182, 0.8526], ["Ti", 0.6927, 0.5635, 0.6803], ["O", 0.7315, 0.5352, 0.8673], ["O", 0.2869, 0.753, 0.905], ["O", 0.9672, 0.2817, 0.9054], ["O", 0.3814, 0.7088, 0.655], ["Ti", 0.718, 0.8635, 0.7314], ["N", 0.6206, 0.9937, 0.8729], ["N", 0.1498, 0.7994, 0.9561], ["O", 0.6942, 0.858, 0.6529], ["O", 0.0143, 0.0301, 0.9594], ["O", 0.4583, 0.8173, 0.8164], ["O", 0.7616, 0.2755, 0.7556], ["O", 0.1755, 0.7983, 0.6554], ["O", 0.0516, 0.5387, 0.7478], ["Ti", 0.2012, 0.1895, 0.9436], ["O", 0.4388, 0.0577, 0.8496], ["O", 0.6697, 0.1194, 0.7081], ["O", 0.9552, 0.285, 0.7085], ["N", 0.3523, 0.0351, 0.9097], ["O", 0.579, 0.8552, 0.7029], ["O", 0.8102, 0.8317, 0.8581], ["O", 0.4047, 0.0589, 0.6887], ["Al", 0.7814, 0.796, 0.7842], ["O", 0.2791, 0.2222, 0.8026], ["Ti", 0.4476, 0.2362, 0.6788], ["Ti", 0.442, 0.0194, 0.729], ["Al", 0.964, 0.9789, 0.841], ["Ti", 0.4787, 0.2316, 0.9318], ["O", 0.2648, 0.4859, 0.9056], ["Al", 0.9795, 0.0939, 0.7764], ["Ti", 0.7932, 0.4277, 0.8833], ["O", 0.9819, 0.4764, 0.9602], ["O", 0.063, 0.2594, 0.7924], ["O", 0.0264, 0.7417, 0.7125], ["O", 0.6163, 0.2577, 0.901], ["O", 0.8423, 0.0649, 0.7522], ["O", 0.3296, 0.6935, 0.7604], ["Al", 0.6674, 0.68, 0.9452], ["Ti", 0.3165, 0.1349, 0.8345], ["N", 0.8508, 0.1651, 0.9595], ["Ti", 0.3631, 0.4109, 0.7247], ["Ti", 0.8846, 0.8789, 0.679], ["O", 0.0357, 0.8377, 0.9063], ["N", 0.713, 0.7179, 0.7001], ["O", 0.3161, 0.1405, 0.9628], ["N", 0.2221, 0.4128, 0.7446]]}, "definitions": "The barrier for holes is the channel's valence edge less the insulator's, and that for electrons is the insulator's conduction edge less the channel's. By our own rule, the glass's valence edge passes over one filled level for every 20 anions, which in oxides usually puts it 0.2 to 0.7 eV under the highest, and with nitrogen can put it further. Its conduction edge passes over up to as many empty levels that are spread over fewer than ten atoms.", "run_times": ["r²SCAN and HSE06 on the channel's crystal (4 atoms): 11 s on 16 vCPUs (Intel Xeon).", "melt, quench and vibrations of the glass with PET-MAD, 6 runs (110 atoms): 1,560 to 2,005 s each on 4 vCPUs (AMD EPYC).", "r²SCAN relaxation of the glass in the DFT code, 6 runs (110 atoms): 157 to 852 s each on 16 vCPUs (AMD EPYC).", "levels of the glass in the DFT code, once with HSE06 and twice with dielectric-dependent PBE0, 6 runs (110 atoms): 272 to 704 s each on 16 vCPUs (AMD EPYC, Intel Xeon).", "melt and quench of the insulator on the channel with PET-MAD, 10 runs (294 atoms): 1,050 to 2,943 s each on 16 vCPUs (AMD EPYC).", "r²SCAN relaxation of the stack in the DFT code, 10 runs (384 atoms): 366 to 888 s each on 16 vCPUs (AMD EPYC, Intel Xeon)."]}